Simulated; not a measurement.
{"formula": "ZrAl", "space_group": "Cmcm", "property": "orbital make-up of the electronic states", "method": {"name": "r²SCAN, with Löwdin's projections of the states", "program": "our DFT code", "known_error": "In our tests on 61 crystals, our DFT code and VASP agreed within 0.05 eV on a centre and 1 point on a share nine times in ten, but another choice of orbitals often changes a share by 10 to 60% of itself, and typically moves a centre by 0.1 eV, or by 0.3 for an early metal's d and 0.7 for a metal's p."}, "notes": ["Our DFT code projects the states on free atoms' orbitals, made orthogonal by Löwdin's method, and our own script averages over energy, so counts and shares are approximate.", "A shell's centre is the mean energy of the middle 80% of its filled states, over all its element's atoms, and its marks are the means around their 10% and 90% points. Its count includes its share of the bonds, so a formally empty shell has one too.", "Energies are from the Fermi level, and states are counted down to −17 eV. A shell may have gaps between its marks, so its centre is a mean and needn't be a level. Weight in a distant band can pull a mark far out, and the centre too.", "Densities of states are of both spins, and are converged to about 5%, except beside narrow peaks and in dips. Those at the Fermi level are averaged over about 0.1 eV, so beside a steep edge they take in its tail.", "The rest of the states lies in shells that aren't named, such as most elements' outer s, or in no orbital, as between the atoms. Most metals' empty p shells aren't projected on, so their neighbours' counts and shares take in part of that weight."], "caution": "The crystal's structure or ground state is in some doubt; see the notes after the results.", "structure": {"cell": {"a": 3.369, "b": 10.904, "c": 4.275}, "sites": [["Zr", "4c", 0, 0.1592, 0.25], ["Al", "4c", 0, 0.4289, 0.25]], "relaxed_in": "r²SCAN", "starting_structure": "a calculated one from the Materials Project"}, "values": {"filled_shells": {"Zr 4d": {"electrons_per_atom": 3.1, "centre_eV": -1.4, "lower_mark_eV": -4.2, "upper_mark_eV": -0.2}, "Al 3p": {"electrons_per_atom": 2.3, "centre_eV": -2.43, "lower_mark_eV": -5.7, "upper_mark_eV": -0.6}}, "states_at_the_fermi_level_per_eV_per_atom": 0.58, "mean_states_per_eV_per_atom_in_ranges_from_the_fermi_level": {"−1.5 to 0 eV": 0.91, "−0.3 to 0 eV": 0.88, "0 to 0.3 eV": 0.45, "0 to 1.5 eV": 0.48}, "shares_at_the_fermi_level_percent": {"Zr 4d": 80, "Al 3p": 14, "the rest": 6}, "states_at_the_fermi_level_per_eV_per_atom_of_its_element": {"Zr 4d": 0.93, "Al 3p": 0.17}}, "ground_state": {"method": "r²SCAN", "program": "our DFT code", "energy_above_hull_meV_per_atom": 22, "magnetic_order": "none"}, "notes_on_the_results": {"notes": ["Within 1.5 eV of the Fermi level the density of states, per eV and atom and averaged over about 0.1 eV, is highest (1.41) at −0.35 eV. It stays above half of that from −0.72 to −0.08 eV. Within 1.5 eV of the Fermi level it is lowest (0.37) at +0.40 eV.", "The remaining notes are on the crystal's structure and ground state.", "Learned potentials relaxed some other structures of this formula and put them higher, and DFT didn't calculate them, so one may still be lower."]}, "run_times": {"this_property": ["Our DFT code, r²SCAN single point with density of states (4 atoms, 968 k-points, 6,000-point k-mesh for the density of states): 6 s on 16 vCPUs (AMD EPYC)."]}}